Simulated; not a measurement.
{"formula": "CsYbAlSe3", "space_group": "Cmcm", "property": "optical response and colour of a metal", "method": {"name": "r²SCAN+rVV10", "program": "dft", "known_error": "In our tests on 21 metals, its reflectance near 633 nm missed the measured one by 4 percentage points in the median, but by 19 to 28 in copper, TiN and AuAl₂, and in an earlier test by 38 in VN."}, "notes": ["The spectrum is that of independent particles, without local fields or spin–orbit coupling. The free electrons' damping isn't calculated, but taken as 0.1 eV. The transitions between bands are smeared by 0.1 eV, and their lifetimes, which would smooth peaks and dips, are left out.", "A reflectance is a flat surface's at normal incidence, and the colour is that of its mirror reflection in daylight. They and ε are means over polarisations. The film is free-standing and has that mean ε, and the sunlight is AM1.5G. The sphere is far smaller than the wavelength, and a value for a range is a mean over photon energy. The dip is the lowest clear local minimum from 390 to 750 nm, and its place is only rough.", "Correlation, which makes the electrons of a narrow f band heavier, is left out, so the real plasma energies are probably lower. r²SCAN+rVV10 misplaces the f levels of Yb, so the transitions from or to them are unreliable.", "The remaining notes are on the crystal's structure and ground state.", "r²SCAN binds trivalent Yb too weakly, by about 0.6 eV for each Yb atom beyond its usual error, and divalent YbCl₂ by 0.4, in our tests against measurement."], "caution": "Some of these results are doubtful; see the notes after them.", "structure": {"cell": {"a": 4.11, "b": 15.963, "c": 11.085}, "sites": [["Cs", "4c", 0, 0.2637, 0.25], ["Yb", "4a", 0, 0, 0], ["Al", "4c", 0, 0.5437, 0.25], ["Se", "4c", 0, 0.9512, 0.25], ["Se", "8f", 0, 0.3797, 0.5689]], "relaxed_in": "r²SCAN+rVV10", "starting_structure": "a calculated one from the Open Quantum Materials Database"}, "values": {"unscreened_plasma_energy_of_free_electrons_eV": null, "polarisation_of_plasmon_and_onset": "none, as they are those of the mean ε", "lowest_plasmon_eV": null, "interband_onset_eV": null, "reflectance_percent": {"450 nm": 15, "550 nm": 15, "633 nm": 15, "650 nm": 15}, "permittivity_at_633_nm": {"ε1": 4.8, "ε2": 1.2}, "dip_in_reflectance": {"wavelength_nm": 660, "reflectance_percent": 15}, "interband_ε2": {"0.5 eV": 1.6, "0.75 eV": 2.0, "1 eV": 1.3, "1.25 eV": 2.3, "1.5 eV": 1.6, "2 eV": 1.2, "3 eV": 0.69, "5 eV": 5.9}, "colour_CIELAB": {"L*": 45, "a*": 1, "b*": -1, "C*": 2}, "sunlight_absorbed_by_an_opaque_piece_percent": 84, "daylight_through_a_10_nm_film_percent": 85, "width_of_hyperbolic_range_eV": 0.0, "absorption_of_a_small_sphere_in_water_um2_per_um3": {"400 to 700 nm": 3.3, "700 to 1350 nm": 3.3}, "mean_interband_ε2_from_800_to_2500_nm": 1.8}, "ground_state": {"method": "r²SCAN+rVV10", "program": "dft", "energy_above_hull_meV_per_atom": 63, "magnetic_order": "none"}, "notes_on_the_results": {"notes": ["In this method it is a semimetal, whose few free carriers depend on how the Fermi level is smeared. Their plasma energy comes out about 0.5 eV (0.8 along a, 0.2 along b and 0.4 along c), which is too rough to count as a value, and the plasmon gets none either.", "Up to 8 eV, the mean ε₂ of the transitions between bands has local peaks of 2.3 at 1.2 eV, 7.6 at 5.4 eV and 7.7 at 7.1 eV. It is already over 1 at 0.3 eV, the lowest energy that is looked at, so no onset is given. But it falls under 1 higher up. Counting only energies below 5 eV, it stays there longest from 2.35 eV, and that stretch ends at 3.86 eV.", "Between 0.5 and 5 eV, a small sphere of it in water absorbs with its most prominent peak at 1.68 eV, where its cross-section for each volume is 4.1 μm² per μm³ and ε is 4.1 + 1.9i for the polarisation that absorbs most. By 5 eV that cross-section has risen further, to 19. The sphere's plasmon needs ε₁ near −3.5 and a small ε₂.", "From 7.11 eV to 7.45 eV, ε₁ is negative for one polarisation and positive for another. But to count as hyperbolic it has to be larger in size than ε₂ in both, and no such range is 0.05 eV wide. Within that stretch it comes nearest at 7.32 eV, where ε is 0.86 + 7.4i along a, −0.23 + 8.7i along b and −0.66 + 6.0i along c.", "The remaining notes are on the crystal's structure and ground state.", "r²SCAN puts ytterbium's filled 4f states too high, which often closes a gap. In that functional the crystal's electrons nearly fill whole bands, so the real one may well be a semiconductor.", "Spin–orbit coupling takes the ground state's density of states at the Fermi level from 0.26 to 1.28 per eV per atom. So large a change may come from a sharp peak, and is then unreliable."]}, "run_times": {"this_property": ["r²SCAN+rVV10 single point with independent-particle optics (12 atoms, 180 k-points, 90-point k-mesh for the optics, 193 bands, k·p interpolation between the k-points): 77 s on 16 vCPUs (AMD EPYC)."]}}